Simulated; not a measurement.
{"film": "amorphous In–Ga–Zn oxide (In:Ga:Zn = 1:4:1)", "defect": "one added H", "series": "Added H atoms in amorphous In–Ga–Zn oxide (In:Ga:Zn = 1:4:1), from site to site", "method": "Plane-wave PAW DFT in our DFT code, at the one k-point (¼, ¼, ¼) and at the film's own fixed lattice. r²SCAN found the structures, with the middle of a smooth cutoff at 330 eV in the searches and then at 540 eV. HSE06, DD-PBE0 and HISS are single points at those structures, at 510 eV. DD-PBE0 has 1/ε∞ = 0.294 of exact exchange, by the film's calculated ε∞, and HISS is a double range-separated hybrid. An even number of electrons was relaxed without spin, and then tested for a lower magnetic state in r²SCAN, but in the hybrids only at saddles with a narrow gap. \"HSE06, relaxed\" is no single point, but has each structure converged again in HSE06. At each charge DFT relaxed starting structures about the site, and for a full shell that stayed there a learned potential proposed more. The lowest form at the site was taken, which needn't be the lowest in the cell. Where hops were searched, it then settled, step by step, into any lower minimum that it reaches with its electrons kept, either over less than 0.2 eV or, if that minimum is no hop away, by a way no higher than its lowest hop. Values are for the settled form unless they say otherwise. H was searched throughout one sphere, of radius 3.5 Å about an O, so its forms lie at different places. At +1 it's a hydroxyl. At −1 it was searched as H⁻ on metal, and separately as a hydroxyl beside two electrons that metals trap within 4.2 Å of the H, and a level takes the lower of those in each method unless it says otherwise. That second search mostly began by drawing two metals together as the O between them made way. It had no learned potential, hops or settling, so how fast its form arises is unknown, and charge 0 wasn't started from it. A hop moves an O or H by over 1.5 Å to another site, or changes what an H is bonded to. It keeps any trapped electrons at every minimum and saddle on its way, and in r²SCAN has a barrier back of at least 0.15 eV. Its barrier is r²SCAN's highest saddle over the start, with no zero-point energy or correction for images. Where it has several, those within 0.1 eV of that one were tested too, and some lower ones, as where its prefactor is large. Its rate adds the waiting time over any of them that lengthens the wait by a quarter or more in some method. An untested one may still be the slowest. A rate is along that one way, and counts no time in any minimum but the start. A hop's end may fall further. A single hop may be undone, so these aren't the activation energies of diffusion. Climbing-image nudged elastic bands (NEBs) ran towards the likeliest neighbouring minima. A saddle was sought at each hump, and any that converged was relaxed down both sides, until saddles, or NEBs with no hump, joined the two ends, or a few rounds had run. The lowest hops found are given, with each sort of end in turn. Rates are from harmonic transition-state theory with quantum modes and no thermal expansion, times Skodje and Truhlar's tunnelling factor for a parabolic barrier. A prefactor is one saddle's rate divided by exp(−barrier/kT), so it includes the zero-point energy, which the barrier leaves out. Every method's rate has r²SCAN's prefactor, in which any other mode within 15 cm⁻¹ of zero counts as 15. The modes are the whole cell's, at the lower cutoff. Structures and charges are r²SCAN's. In, Ga and Zn count as bonded to O within 2.65, 2.35 and 2.5 Å, and to H within 2.45, 2.2 and 2.25. A bond to O is broken or made if it passes that by 0.15 Å on both sides. Coordinates are in Å from the O, the vacant site, the H or the middle of two H.", "film's_making": "The film is modelled by 8 cubic, periodic and stoichiometric cells of 174 atoms, with no surface and no hydrogen of their own. A learned potential cooled each from a melt, at 10 K/ps from 1,900 to 700 K, at no pressure. r²SCAN relaxed the cells to zero pressure, though a cube keeps a shear stress of about 1 GPa, and aged them: it put a vacancy (neutral, and +2) or a proton at each O, or a hydride beside each metal atom, relaxed, undid that and relaxed again, and kept any form that was over 0.04 eV lower with no O–O or metal–metal bond. A wider search can still find lower ones. A sputtered or ALD film isn't made so, and its structure may differ.", "known_errors": "At 34 sites r²SCAN's search was repeated with twice the effort and another seed. Of their 50 lowest barriers, 37 stayed within 0.05 eV. The rest moved by a median of 24%, and three several-fold, mostly as the defect began in another form. At the full cutoff and with opposite finite differences, 12 hops' r²SCAN prefactors moved by 0.08 of a decade (root mean square; 20%), but the harmonic approximation itself wasn't tested. Converged again in cells eight times as large, in r²SCAN at the lower cutoff, 61 barriers moved by 0.10 eV (root mean square; 12% of their mean), and most where the defect rearranges the film widely. Nine more had saddles whose filled level lay over r²SCAN's conduction edge or within 0.3 eV of it, and at least four of those ionised. Even with their electrons kept at the defect, the nine fell by 25% on average (17% in HSE06 at those structures), and two by over 75%. At the same structures, 31 r²SCAN barriers differed in VASP by 0.05 eV (root mean square; 6%). Against the RPA at the same structures, 36 barriers of defects with H were on average 12% lower in r²SCAN, and 7 to 8% in HSE06 and DD-PBE0, while HISS's scattered by 12%. For 24 of bare vacancies, the root mean square difference was 5% in HSE06 and DD-PBE0, 10% in r²SCAN and 14% in HISS. ", "lab_check": "We found no measurement of single hops in a film, or of H⁻'s, so only H⁺'s long-range diffusion was tested. For H⁺ in crystalline In₂O₃, HSE06's diffusivity at 450 °C was 6 times the measured one, within our bar of 30 times, but its activation energy was 44% (0.21 eV) too high, which misses our bar of 25%. In amorphous InGaZnO₄, HSE06's diffusivity (a geometric mean of eight cells) was off from four measured ones by a factor of 12 (from the logarithms' root mean square), within the bar of 30, being about 12 times too low at 100 °C and 19 times too high at 400. Its activation energy was 54% (0.44 eV) over the slope through those four, which misses the bar of 25%, and the other methods' were 46 to 68% over. The search was widened after the first comparison, in which HSE06 had a factor of 14 and 61%. The four are from one study, by way of a later paper's figure, of films rich in H whose ratio we took to be 1:1:1, and don't lie on one line: deuterium's slope up to 200 °C is 0.89 eV, and H's from 300 °C is 1.29. In crystalline ZnO, where we set no bar as measured slopes disagree, HSE06's diffusivity at 300 °C was about 85 times two measured ones, which traps may lower. Models of films' anneals and transistors' drift that were built on like calculations have missed their tests against measurements.", "cell": {"atoms": "In12 Ga48 Zn12 O102", "side_Å": 12.87, "film's_density_g/cm³": 5.53}, "site": "cell 4, site 159, an O that was chosen at random, apart from its cell's others", "charges": [{"charge": "+1", "start": {"hydrogen_is": "a hydroxyl", "hydrogen": [{"nearest_O_Å": 0.97, "next_O_Å": 2.2, "between_those_O_Å": 3.05, "nearest_O's_metals": "In at 2.09 Å (6 O), In at 2.17 Å (6 O)", "Bader_charge_e": 0.61}]}, "search": "45 relaxations at neighbouring places, 38 NEBs and 46 saddles", "hops": [{"hop": "the proton moves to another O", "saddles_on_the_way": 1, "H_moves_Å": [2.23], "film's_change": {"furthest_move": "O by 0.82 Å", "move_over_0.5_Å": "1 O", "bonds_made": "1 In–O"}, "saddle": {"its_unstable_mode_moves_most": "H", "hydrogen": [{"nearest_O_Å": 1.233, "next_O_Å": 1.25, "between_those_O_Å": 2.42, "nearest_O's_metals": "In at 2.15 Å (6 O), In at 2.18 Å (6 O), In at 2.36 Å (5 O)", "Bader_charge_e": 0.62}], "atoms_within_3.5_Å_of_the_moving_H_xyz": "H 0.00 0.00 0.00; O 0.18 0.74 -0.97; O 0.31 -0.96 0.74; In 2.14 -0.11 -0.56; O 1.19 -1.73 -1.56; Ga 0.05 -0.88 2.55; In -0.48 -0.85 -2.58; Ga 0.60 -2.79 -0.09; O -0.65 0.87 2.68; O 2.78 1.11 1.07; In 0.82 2.54 -1.96; O -2.53 -0.72 -2.19", "imaginary_wavenumber_cm⁻¹": 1184}, "end": {"hydrogen_is": "a hydroxyl", "hydrogen": [{"nearest_O_Å": 0.974, "next_O_Å": 2.11, "between_those_O_Å": 2.79, "nearest_O's_metals": "Ga at 1.85 Å (4 O), Ga at 2.15 Å (5 O), In at 2.46 Å (6 O)", "Bader_charge_e": 0.61}]}, "end_over_the_start_eV": {"r²SCAN": 0.32, "HSE06": 0.39, "DD-PBE0": 0.4, "HISS": 0.46, "HSE06, relaxed": 0.4}, "barrier_eV": {"r²SCAN": 0.71, "HSE06": 0.82, "DD-PBE0": 0.87, "HISS": 1.01, "HSE06, relaxed": 0.83}, "barrier's_range_across_methods": {"eV": 0.3, "percent_of_their_mean": 35}, "zero-point_change_eV": -0.14, "rates": {"100 °C": {"prefactor_THz": 730.0, "log10_of_the_rate_per_second": {"r²SCAN": 5.3, "HSE06": 3.8, "DD-PBE0": 3.1, "HISS": 1.3, "HSE06, relaxed": 3.6}, "range_in_decades": 4.0, "H's_rate_over_D's": 6.0}, "250 °C": {"prefactor_THz": 140.0, "log10_of_the_rate_per_second": {"r²SCAN": 7.3, "HSE06": 6.3, "DD-PBE0": 5.7, "HISS": 4.4, "HSE06, relaxed": 6.1}, "range_in_decades": 2.9, "H's_rate_over_D's": 3.4}, "400 °C": {"prefactor_THz": 62.0, "log10_of_the_rate_per_second": {"r²SCAN": 8.5, "HSE06": 7.7, "DD-PBE0": 7.3, "HISS": 6.3, "HSE06, relaxed": 7.6}, "range_in_decades": 2.2, "H's_rate_over_D's": 2.6}}}, {"hop": "the proton moves to another O", "saddles_on_the_way": 1, "H_moves_Å": [3.72], "film's_change": {"furthest_move": "O by 0.87 Å", "move_over_0.5_Å": "1 O and 1 In", "bonds_made": "1 In–O"}, "saddle": {"its_unstable_mode_moves_most": "H", "hydrogen": [{"nearest_O_Å": 1.213, "next_O_Å": 1.25, "between_those_O_Å": 2.43, "nearest_O's_metals": "In at 2.05 Å (6 O), In at 2.08 Å (6 O)", "Bader_charge_e": 0.61}], "atoms_within_3.5_Å_of_the_moving_H_xyz": "H 0.00 0.00 0.00; O 1.07 0.56 0.09; O -0.95 -0.69 -0.45; In 0.58 -1.34 -1.72; Zn -1.94 0.84 -0.87; O -0.52 2.08 -1.57; In 2.72 -0.56 0.71; In 1.71 2.20 -0.97; O 2.00 -2.19 -0.48; O 1.48 -1.74 2.00; O 0.50 0.02 -3.27", "imaginary_wavenumber_cm⁻¹": 1013}, "end": {"hydrogen_is": "a hydroxyl", "hydrogen": [{"nearest_O_Å": 0.97, "next_O_Å": 2.46, "between_those_O_Å": 3.03, "nearest_O's_metals": "Zn at 2.01 Å (4 O), In at 2.27 Å (5 O), In at 2.62 Å (7 O)", "Bader_charge_e": 0.57}]}, "end_over_the_start_eV": {"r²SCAN": 0.3, "HSE06": 0.39, "DD-PBE0": 0.41, "HISS": 0.52, "HSE06, relaxed": 0.4}, "barrier_eV": {"r²SCAN": 1.15, "HSE06": 1.22, "DD-PBE0": 1.25, "HISS": 1.38, "HSE06, relaxed": 1.23}, "barrier's_range_across_methods": {"eV": 0.22, "percent_of_their_mean": 18}, "zero-point_change_eV": -0.12, "rates": {"100 °C": {"prefactor_THz": 460.0, "log10_of_the_rate_per_second": {"r²SCAN": -0.9, "HSE06": -1.8, "DD-PBE0": -2.3, "HISS": -3.9, "HSE06, relaxed": -1.9}, "range_in_decades": 3.0, "H's_rate_over_D's": 5.1}, "250 °C": {"prefactor_THz": 120.0, "log10_of_the_rate_per_second": {"r²SCAN": 2.9, "HSE06": 2.3, "DD-PBE0": 2.0, "HISS": 0.8, "HSE06, relaxed": 2.2}, "range_in_decades": 2.1, "H's_rate_over_D's": 3.1}, "400 °C": {"prefactor_THz": 59.0, "log10_of_the_rate_per_second": {"r²SCAN": 5.1, "HSE06": 4.7, "DD-PBE0": 4.4, "HISS": 3.5, "HSE06, relaxed": 4.6}, "range_in_decades": 1.7, "H's_rate_over_D's": 2.5}}}, {"hop": "the proton moves to another O", "saddles_on_the_way": 2, "H_moves_Å": [4.19], "film's_change": {"furthest_move": "O by 0.93 Å", "move_over_0.5_Å": "1 O", "bonds_broken": "1 Ga–O", "bonds_made": "1 In–O"}, "saddle": {"its_unstable_mode_moves_most": "H", "hydrogen": [{"nearest_O_Å": 1.132, "next_O_Å": 1.35, "between_those_O_Å": 2.46, "nearest_O's_metals": "Ga at 1.89 Å (4 O), Zn at 2.17 Å (4 O), Zn at 2.21 Å (4 O), In at 2.56 Å (6 O)", "Bader_charge_e": 0.61}], "atoms_within_3.5_Å_of_the_moving_H_xyz": "H 0.00 0.00 0.00; O -0.50 0.94 0.39; O 0.55 -0.94 -0.79; Ga 0.01 1.47 -1.36; O 1.18 -0.43 2.05; In 0.44 -2.23 0.84; Zn -2.12 -0.28 1.25; O 1.87 1.43 -0.96; In 1.92 1.27 1.20; O -1.63 -2.09 1.13; O -1.23 0.83 -2.50; Ga 1.89 -1.42 -1.99; Zn -0.92 2.75 1.51", "imaginary_wavenumber_cm⁻¹": 645}, "end": {"hydrogen_is": "a hydroxyl", "hydrogen": [{"nearest_O_Å": 0.972, "next_O_Å": 1.79, "between_those_O_Å": 2.62, "nearest_O's_metals": "Ga at 1.89 Å (5 O), In at 2.13 Å (5 O)", "Bader_charge_e": 0.58}]}, "end_over_the_start_eV": {"r²SCAN": 0.67, "HSE06": 0.71, "DD-PBE0": 0.71, "HISS": 0.75, "HSE06, relaxed": 0.72}, "barrier_eV": {"r²SCAN": 1.56, "HSE06": 1.61, "DD-PBE0": 1.62, "HISS": 1.7, "HSE06, relaxed": 1.63}, "barrier's_range_across_methods": {"eV": 0.14, "percent_of_their_mean": 8}, "zero-point_change_eV": -0.1, "rates": {"100 °C": {"prefactor_THz": 130.0, "log10_of_the_rate_per_second": {"r²SCAN": -7.0, "HSE06": -7.6, "DD-PBE0": -7.8, "HISS": -8.8, "HSE06, relaxed": -7.9}, "range_in_decades": 1.8, "H's_rate_over_D's": 3.5}, "250 °C": {"prefactor_THz": 49.0, "log10_of_the_rate_per_second": {"r²SCAN": -1.3, "HSE06": -1.8, "DD-PBE0": -2.0, "HISS": -2.6, "HSE06, relaxed": -2.0}, "range_in_decades": 1.3, "H's_rate_over_D's": 2.5}, "400 °C": {"prefactor_THz": 29.0, "log10_of_the_rate_per_second": {"r²SCAN": 1.8, "HSE06": 1.4, "DD-PBE0": 1.3, "HISS": 0.8, "HSE06, relaxed": 1.3}, "range_in_decades": 1.0, "H's_rate_over_D's": 2.1}}}], "notes": ["The search ended while the defect was still finding lower forms, so few of this one's hops were tried."]}, {"charge": "−1", "start": {"hydrogen_is": "H on metal", "hydrogen": [{"nearest_O_Å": 2.395, "its_metals": "In at 1.75 Å (5 O)", "Bader_charge_e": -0.4}]}, "search": "22 relaxations at neighbouring places, 13 NEBs and 23 saddles", "ionising": "It can give electrons to the conduction band, as it becomes a hydroxyl. In r²SCAN the lowest such way found has its top 1.18 eV over the start. That is only an upper bound, and has no rate, since the band lies well over its true edge at this k-point.", "hops": [{"hop": "H moves among the metals, but ends on the same ones", "saddles_on_the_way": 1, "H_moves_Å": [3.14], "film's_change": {"furthest_move": "In by 0.42 Å"}, "saddle": {"its_unstable_mode_moves_most": "H", "hydrogen": [{"nearest_O_Å": 2.141, "its_metals": "In at 1.69 Å (4 O), Ga at 1.97 Å (4 O)", "Bader_charge_e": -0.38}], "atoms_within_3.5_Å_of_the_moving_H_xyz": "H 0.00 0.00 0.00; In -0.77 -1.46 -0.38; Ga -0.27 1.78 0.81; O 1.07 0.76 1.69; O -1.72 1.48 -0.35; O 1.36 -2.24 0.07; In 2.59 -0.16 0.59; O -0.63 -1.02 -2.50; O 2.45 0.60 -1.38; O 0.89 2.80 -0.22; Ga 1.42 2.05 -1.80; O -2.98 -1.25 -0.86; Zn -3.33 0.50 0.05; O -1.36 2.11 2.26; O -0.18 1.91 -2.79; O -1.42 -3.07 0.62; Ga -1.93 2.02 -2.09", "imaginary_wavenumber_cm⁻¹": 138}, "end": {"hydrogen_is": "H on metal", "hydrogen": [{"nearest_O_Å": 2.281, "its_metals": "In at 1.78 Å (5 O)", "Bader_charge_e": -0.43}]}, "end_over_the_start_eV": {"r²SCAN": 0.46, "HSE06": 0.46, "DD-PBE0": 0.45, "HISS": 0.47, "HSE06, relaxed": 0.46}, "barrier_eV": {"r²SCAN": 0.63, "HSE06": 0.61, "DD-PBE0": 0.62, "HISS": 0.67, "HSE06, relaxed": 0.61}, "barrier's_range_across_methods": {"eV": 0.06, "percent_of_their_mean": 9}, "zero-point_change_eV": 0.01, "rates": {"100 °C": {"prefactor_THz": 2.9, "log10_of_the_rate_per_second": {"r²SCAN": 4.0, "HSE06": 4.2, "DD-PBE0": 4.0, "HISS": 3.5, "HSE06, relaxed": 4.2}, "range_in_decades": 0.8, "H's_rate_over_D's": 1.0}, "250 °C": {"prefactor_THz": 3.3, "log10_of_the_rate_per_second": {"r²SCAN": 6.5, "HSE06": 6.6, "DD-PBE0": 6.5, "HISS": 6.1, "HSE06, relaxed": 6.6}, "range_in_decades": 0.6, "H's_rate_over_D's": 1.1}, "400 °C": {"prefactor_THz": 3.5, "log10_of_the_rate_per_second": {"r²SCAN": 7.8, "HSE06": 8.0, "DD-PBE0": 7.9, "HISS": 7.6, "HSE06, relaxed": 8.0}, "range_in_decades": 0.4, "H's_rate_over_D's": 1.1}}}, {"hop": "from H on metal to a hydroxyl", "saddles_on_the_way": 2, "H_moves_Å": [1.54], "film's_change": {"furthest_move": "In by 2.13 Å", "move_over_0.5_Å": "1 In, 1 Ga and 1 O", "bonds_broken": "3 In–O and 1 Ga–O", "bonds_made": "3 In–O and 1 Ga–O"}, "saddle": {"its_unstable_mode_moves_most": "H", "hydrogen": [{"nearest_O_Å": 1.405, "next_O_Å": 2.65, "between_those_O_Å": 3.17, "nearest_O's_metals": "Ga at 2.08 Å (5 O), In at 2.11 Å (6 O), In at 2.22 Å (6 O)", "its_metals": "In at 1.84 Å (4 O)", "Bader_charge_e": 0.05}], "atoms_within_3.5_Å_of_the_moving_H_xyz": "H 0.00 0.00 0.00; O 0.87 1.01 0.43; In -0.70 -1.26 -1.14; Ga -0.39 2.40 -0.46; In 2.56 -0.15 -0.44; O -1.57 1.47 -1.54; O 1.50 -2.15 -0.99; O -1.08 -0.04 2.65; O -1.33 2.23 1.21; In 0.41 1.50 2.43; Ga -2.52 0.91 1.97; O -1.22 -3.18 -0.60; Zn -3.24 0.49 -1.17; O 1.06 3.00 -1.44", "imaginary_wavenumber_cm⁻¹": 847}, "end": {"hydrogen_is": "a hydroxyl", "hydrogen": [{"nearest_O_Å": 0.988, "next_O_Å": 2.51, "between_those_O_Å": 2.97, "nearest_O's_metals": "In at 2.15 Å (6 O), In at 2.20 Å (6 O)", "Bader_charge_e": 0.5}], "trapped_electrons": {"of_the_highest_filled_level": "In with 4 O has 27% (and gains 0.81 e)"}}, "end_over_the_start_eV": {"r²SCAN": 0.23, "HSE06": 0.34, "DD-PBE0": 0.47, "HISS": 0.76, "HSE06, relaxed": 0.31}, "barrier_eV": {"r²SCAN": 0.71, "HSE06": 0.85, "DD-PBE0": 0.95, "HISS": 1.2, "HSE06, relaxed": 0.85}, "barrier's_range_across_methods": {"eV": 0.49, "percent_of_their_mean": 54}, "zero-point_change_eV": -0.11, "other_saddles_that_slow_it": [{"over_r²SCAN's_highest_eV": {"r²SCAN": -0.13, "HSE06": -0.21, "DD-PBE0": -0.27, "HISS": -0.44}, "imaginary_wavenumber_cm⁻¹": 73, "zero-point_change_eV": -0.03, "prefactor_THz": {"100 °C": 40.0, "250 °C": 37.0, "400 °C": 36.0}}], "rates": {"100 °C": {"prefactor_THz": 710.0, "log10_of_the_rate_per_second": {"HSE06": 3.4, "DD-PBE0": 2.1, "HISS": -1.4, "HSE06, relaxed": 3.4}, "range_in_decades": 4.8, "H's_rate_over_D's": 2.1}, "250 °C": {"prefactor_THz": 290.0, "log10_of_the_rate_per_second": {"HSE06": 6.3, "DD-PBE0": 5.3, "HISS": 2.9, "HSE06, relaxed": 6.3}, "range_in_decades": 3.4, "H's_rate_over_D's": 1.6}, "400 °C": {"prefactor_THz": 200.0, "log10_of_the_rate_per_second": {"HSE06": 7.9, "DD-PBE0": 7.2, "HISS": 5.3, "HSE06, relaxed": 7.9}, "range_in_decades": 2.6, "H's_rate_over_D's": 1.4}}, "notes": ["At the saddle, in r²SCAN, the highest filled level lies over the conduction edge or within 0.3 eV of it, so in a larger cell the band may take its electrons.", "At the end, in r²SCAN and HSE06, the highest filled level lies over the conduction edge or within 0.3 eV of it, so in a larger cell the band may take its electrons.", "Its rates, and H's over D's (in r²SCAN), count the other saddle given too, while the barrier and the prefactor beside them are those of r²SCAN's highest alone. A height over it is from single points at both saddles, as the search left them, with spin tested only at a narrow gap. Relaxed HSE06 takes HSE06's."]}]}], "note_on_the_runs": "A run of rough relaxations has up to four, with the time of all and the steps of the longest.", "run_times": ["rough r²SCAN relaxations of a search, in our DFT code, 20 runs (175 atoms): 135 to 1,769 s each on 4 vCPUs (AMD EPYC, AMD EPYC 9755, Intel Xeon).", "rough r²SCAN bands, with their saddles and descents, in our DFT code, 38 runs (175 atoms): 511 to 7,907 s each on 4 vCPUs (AMD EPYC, Intel Xeon).", "rough r²SCAN bands, with their saddles and descents, in our DFT code, 13 runs (175 atoms): 115 to 956 s each on 8 vCPUs (AMD EPYC, Intel Xeon).", "r²SCAN saddle search and single point, in our DFT code, 6 runs (175 atoms): 181 to 357 s each on 8 vCPUs (AMD EPYC).", "single points in HSE06, DD-PBE0, HISS, with the search for lower states, in our DFT code, 10 runs (175 atoms): 41 to 80 s each on one H100.", "HSE06 saddle search and single point, in our DFT code, 5 runs (175 atoms): 29 to 35 s each on one H100.", "r²SCAN relaxation and single point, in our DFT code, 5 runs (175 atoms): 166 to 287 s each on 8 vCPUs (AMD EPYC, Intel Xeon).", "HSE06 relaxation and single point, in our DFT code, 5 runs (175 atoms): 23 to 54 s each on one H100.", "the whole cell's rough r²SCAN force constants, by finite differences, in our DFT code, 8 runs (175 atoms): 195 to 232 s each on one H100.", "single points in r²SCAN, HSE06, DD-PBE0, HISS, with the search for lower states, in our DFT code, 2 runs (175 atoms): 41 to 50 s each on one H100."]}